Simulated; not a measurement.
{"defect": "interstitial H", "place": "3.9 Å into the amorphous SiO₂ from interface 1, amorphous Y₂O₃ under amorphous SiO₂", "stack": "amorphous Y₂O₃ on amorphous SiO₂", "series": ["interstitial H in a stack of amorphous Y₂O₃ on amorphous SiO₂, by its depth at interface 1, amorphous Y₂O₃ under amorphous SiO₂"], "model": "The clean cell has 205 atoms and is 11.0 × 11.0 Å in the plane. It repeats 12 Å of amorphous Y₂O₃ and 13 Å of amorphous SiO₂, with no vacuum. The periodic stack has 12 Å of amorphous Y₂O₃ and 13 Å of amorphous SiO₂, with two abrupt interfaces and no hydrogen. Both glasses were melted and quenched together, with walls to keep their cations from mixing, on the learned potential NEP89, and then annealed on the learned potential PET-MAD, while a restraint kept the layers from polarising along the normal. This one was chosen from 8 that r²SCAN relaxed, by their energies, gaps, built-in fields and odd coordinations. r²SCAN aged it by keeping whichever of 770 local disturbances lowered it, and relaxed its atoms and its period at a fixed area. The disorder of so small a cell leaves a built-in field of about 0.5 V/nm in the amorphous Y₂O₃, in r²SCAN. It is one model of many possible local structures.", "method": "Plane-wave PAW DFT in our DFT code, with waves that fade out about a cutoff of 510 eV and end at 561, the one k-point (¼, ¼, ¼) and 0.01 eV of Gaussian smearing. The meta-GGA r²SCAN and the screened hybrid HSE06 each relaxed all the atoms, at a fixed lattice. The learned potential PET-MAD, which knows no charge, relaxed 72 starts near this site and proposed 27 forms. Rough neutral single points, and then the relaxed states' orbitals, suggested which charges could be stable with the Fermi level between about -1.4 and 6.0 eV on HSE06's scale below. No charge past ±4 was tried, nor past ±2 in a cell that differs from the clean one only by an O atom or an added H. r²SCAN relaxed the likeliest forms, and some that were built by rule, with the charge +1, 0 or −1. In each charge that it held, it also relaxed any new form among the lowest two that another learned potential found from those forms and 32 or more distortions. That search had two rounds, whose starts and forms are counted together, repeats included. The second had more and other distortions, and handed up to twice as many forms to r²SCAN. HSE06 relaxed the lowest of them and further starts, with the charge +1, 0 or −1. Each charge's lowest state was then solved again, in every functional, with a free spin and a search for lower electronic states. A charge counts only if it stays at the defect. Its periodic images are removed by this study's own solution of Komsa and Pasquarello's model, with a Gaussian charge and a fitted dipole between layers of calculated permittivity, lined up at the far atoms. As a check, HSE06 relaxed each state again in a cell of twice the area, without that search. A layer's band edges are calculated apart, in the same functional on a k-mesh, and lined up by the potential at its inner atoms. They are the bulk material's, and lack a thin layer's confinement, though a monolayer's are those of the lone sheet. A crystal's have r²SCAN's shift from spin–orbit coupling, which nothing else has, and a glass's lie in the tails of its bands. No energy has vibrations or temperature.", "known_errors": "Against 10 measured levels of dangling bonds at Si and SiC under SiO₂, HSE06 was 0.58 eV off on average (28% of the gap). That failed our check, as it did no better between like cases than predicting no change. On Si its +1/0 levels were on average 0.31 eV too low (28%), and its 0/−1 levels 0.13 eV too high (12%). On SiC those of a C adatom over a second-layer C, which may not be the measured centre, were 2.01 eV too high (62%). Against 46 measured levels of main-group defects in bulk crystals, placed in the middle of such stacks' channels, HSE06 gave a value for 43, and was 0.13 eV off on average (7% of the gap). That missed our marks, but beat predicting no change between like cases. Against 24 measured levels of transition metals placed likewise, HSE06 was 0.18 eV off on average (13% of the gap). That passed our check. Against 9 measured levels in insulators, which are less surely assigned, HSE06 gave a value for 7, and was 0.54 eV off on average (8% of the insulator's calculated gap), mostly too low. That missed our marks, but beat predicting no change between like cases. Against 36 measured valence offsets at insulators, HSE06 was 0.73 eV off on average (36% of their size), mostly too low. That missed our marks, but beat predicting no change between like cases. HSE06's isotropic hyperfine couplings were a median of 22% from 9 measured ones. That missed our marks, but beat predicting no change between like cases. A 4×4 k-mesh moved r²SCAN's formation energies of seven defects by up to 0.03 eV (about 1%) in a stack on Si that is 12 Å wide, and a Si vacancy's by 0.18 eV (about 5%) in one of 11 Å. The search for forms had one round unless the method says two, and it can miss a lower one, above all in a glass. After one round, a harder search put some charge over 0.1 eV lower in r²SCAN in 18 of 70 random defects, by 0.55 eV on average (19% of those formation energies) and up to 1.3. After two, a third round did so in 8 of 50 others, by 0.47 eV on average (23% of those formation energies) and up to 1.0. A state with fewer than two unpaired electrons had our DFT code's light search for lower electronic states, and its standard one lowered none of 180 such states. In 139 defects, VASP's r²SCAN levels on the same structures differed by 0.02 eV on average (0.8% of the first layer's HSE06 gap).", "notes": ["The defect may have further levels in its own layer's wider gap, since a charge whose orbital lies in the bands of amorphous Y₂O₃ can't be kept on it here.", "In charge −1 it lies 5.2 Å into the amorphous SiO₂ from interface 1, amorphous Y₂O₃ under amorphous SiO₂."], "conventions": "Edges, levels and orbitals count from each functional's own valence edge of amorphous Y₂O₃, where that layer comes nearest to the defect. A formation energy has the Fermi level there, and exchanges atoms with H₂ molecules. Atoms keep their numbers in the clean stack. The near atoms' places count from the defect's centre, with z across the layers. Each is at its periodic image nearest that, so a bond may cross the cell's edge. An IAO charge is an atom's charge in our DFT code's intrinsic atomic orbitals. A distortion includes any shift of whole layers against each other, which so small a cell can exaggerate.", "band_edges_eV": {"HSE06": {"amorphous Y₂O₃": {"valence": 0.0, "conduction": 5.15}, "amorphous SiO₂": {"valence": -1.42, "conduction": 6.05}}, "HISS": {"amorphous Y₂O₃": {"valence": 0.0, "conduction": 5.89}, "amorphous SiO₂": {"valence": -1.66, "conduction": 6.89}}, "TASK": {"amorphous Y₂O₃": {"valence": 0.0, "conduction": 5.53}, "amorphous SiO₂": {"valence": -1.51, "conduction": 6.99}}, "r²SCAN": {"amorphous Y₂O₃": {"valence": 0.0, "conduction": 4.19}, "amorphous SiO₂": {"valence": -1.25, "conduction": 5.11}}}, "lowest held charges as the Fermi level rises through the gap of amorphous Y₂O₃": {"HSE06": ["+1", "−1"], "HISS": ["+1", "−1"], "TASK": ["+1", "−1"], "r²SCAN": ["+1", "−1"]}, "charge_transition_levels": [{"charges": "+1/0", "eV": {"HSE06": 3.83, "HISS": 4.26, "TASK": 2.87, "r²SCAN": 3.05}, "against amorphous Y₂O₃": {"in the gap": ["HSE06", "HISS", "TASK", "r²SCAN"]}, "in_HSE06": {"both_charges_can_be_the_lowest": false, "mass_weighted_distortion_angstrom_root_u": 4.9, "note": "The two charges differ in their bonds, so the distortion and any relaxation energy include that rebonding, which may have a barrier.", "from the edges of amorphous Y₂O₃, eV": {"over_valence": 3.83, "under_conduction": 1.33}, "from the edges of amorphous SiO₂, eV": {"over_valence": 5.25, "under_conduction": 2.22}, "eV in a cell of twice the area": 3.88}}, {"charges": "+1/−1", "eV": {"HSE06": 3.04, "HISS": 3.52, "TASK": 2.64, "r²SCAN": 2.3}, "against amorphous Y₂O₃": {"in the gap": ["HSE06", "HISS", "TASK", "r²SCAN"]}, "in_HSE06": {"both_charges_can_be_the_lowest": true, "mass_weighted_distortion_angstrom_root_u": 11.3, "note": "The two charges differ in their bonds, so the distortion and any relaxation energy include that rebonding, which may have a barrier.", "from the edges of amorphous Y₂O₃, eV": {"over_valence": 3.04, "under_conduction": 2.12}, "from the edges of amorphous SiO₂, eV": {"over_valence": 4.46, "under_conduction": 3.01}, "eV in a cell of twice the area": 3.1}}, {"charges": "0/−1", "eV": {"HSE06": 2.25, "HISS": 2.78, "TASK": 2.41, "r²SCAN": 1.55}, "against amorphous Y₂O₃": {"in the gap": ["HSE06", "HISS", "TASK", "r²SCAN"]}, "in_HSE06": {"both_charges_can_be_the_lowest": false, "mass_weighted_distortion_angstrom_root_u": 10.3, "note": "The two charges differ in their bonds, so the distortion and any relaxation energy include that rebonding, which may have a barrier.", "from the edges of amorphous Y₂O₃, eV": {"over_valence": 2.25, "under_conduction": 2.91}, "from the edges of amorphous SiO₂, eV": {"over_valence": 3.67, "under_conduction": 3.8}, "eV in a cell of twice the area": 2.32}}], "U = E(q+1) + E(q−1) − 2E(q), in eV, by q": {"0": {"HSE06": -1.58, "HISS": -1.48, "TASK": -0.46, "r²SCAN": -1.51}}, "charge_states": [{"charge": "+1", "formation_energy_eV": {"HSE06": -1.55, "HISS": -1.99, "r²SCAN": -0.79}, "in_HSE06": {"net_spin_moment_mu_B": 0, "atoms": [{"atom": "H206", "bonds_angstrom": {"O62": 1.009}, "iao_charge": 0.43}], "new_bonds_angstrom": {"O62–H206": 1.01}, "largest_move_of_a_host_atom_angstrom": {"within 5 Å": 0.37, "beyond": 0.19}, "included_correction_for_periodic_images_eV": 0.15, "near_atoms_angstrom": {"O190": [-1.71, 2.05, 1.32], "O171": [-0.07, -2.52, -1.8], "O172": [1.91, 2.33, 1.08], "O203": [2.0, -2.62, -0.21], "H206": [3.19, -0.56, 0.73], "O62": [2.99, 0.07, 1.49], "O160": [-2.57, -1.39, -1.65], "O58": [-2.17, -0.18, 2.58], "O189": [0.77, 1.23, -3.14], "Si125": [0.73, -3.45, -0.73], "O174": [0.31, -2.26, 2.85], "Si120": [-1.56, -2.37, -2.44], "O191": [-0.19, -3.71, 0.56], "Si110": [-2.69, 1.32, 2.38], "Si116": [3.35, 1.67, 0.94], "O187": [-0.88, 3.11, -2.12], "Si123": [-0.61, -3.34, 2.07]}}, "change of HSE06's formation energy in a cell of twice the area, eV": -0.06, "higher_forms_without_the_electronic_search": {"r²SCAN": [{"eV_higher": 0.27, "net_spin_moment_mu_B": 0, "new_bonds_angstrom": {"O172–H206": 0.97}}]}}, {"charge": "0", "formation_energy_eV": {"HSE06": 2.28, "HISS": 2.27, "r²SCAN": 2.26}, "in_HSE06": {"net_spin_moment_mu_B": 1, "atoms": [{"atom": "H206", "bonds_angstrom": {}, "iao_charge": 0.01}], "largest_move_of_a_host_atom_angstrom": {"within 5 Å": 0.01, "beyond": 0.01}, "hirshfeld_spins": {"H206": 0.88}, "hyperfine_couplings_MHz": [{"atom": "H206", "isotope": "H-1", "isotropic": 1455.2, "principal_values": [1454.7, 1455.1, 1455.7]}, {"atom": "O190", "isotope": "O-17", "isotropic": -5.2, "principal_values": [-6.9, -4.3, -4.2]}, {"atom": "O171", "isotope": "O-17", "isotropic": -3.0, "principal_values": [-5.0, -2.1, -2.0]}, {"atom": "Si125", "isotope": "Si-29", "isotropic": 0.2, "principal_values": [-0.5, 0.6, 0.6]}], "localised_orbitals": [{"eV": -0.71, "spin": "up", "filling": 1.0, "share_on_the_near_atoms": 0.46, "largest_shares": {"H206": 0.41}}], "included_correction_for_periodic_images_eV": 0.0, "near_atoms_angstrom": {"H206": [0.0, 0.0, 0.0], "O190": [-1.71, 2.09, 1.3], "O171": [-0.06, -2.51, -1.82], "O172": [1.88, 2.36, 0.92], "O62": [2.77, 0.18, 1.74], "O203": [2.04, -2.62, -0.27], "O160": [-2.57, -1.37, -1.69], "O58": [-2.15, -0.14, 2.58], "O189": [0.76, 1.24, -3.15], "Si125": [0.76, -3.44, -0.75], "O174": [0.42, -2.25, 2.88], "O191": [-0.14, -3.68, 0.56], "Si116": [3.26, 1.53, 1.01], "Si120": [-1.55, -2.36, -2.46], "Si110": [-2.7, 1.35, 2.35], "O187": [-0.87, 3.13, -2.12], "Si123": [-0.52, -3.31, 2.08]}}, "change of HSE06's formation energy in a cell of twice the area, eV": 0.0, "higher_forms_without_the_electronic_search": {"r²SCAN": [{"eV_higher": 0.62, "net_spin_moment_mu_B": 1, "new_bonds_angstrom": {"O62–H206": 0.97}, "broken_bonds_angstrom": {"O62–Si116": 2.71}}, {"eV_higher": 0.66, "net_spin_moment_mu_B": 1, "new_bonds_angstrom": {"O174–H206": 0.97}, "broken_bonds_angstrom": {"Si123–O174": 2.2}}]}}, {"charge": "−1", "formation_energy_eV": {"HSE06": 4.53, "HISS": 5.05, "r²SCAN": 3.8}, "in_HSE06": {"net_spin_moment_mu_B": 0, "atoms": [{"atom": "H206", "bonds_angstrom": {"Si123": 1.471}, "iao_charge": -0.2}], "new_bonds_angstrom": {"Si123–H206": 1.47}, "largest_move_of_a_host_atom_angstrom": {"within 5 Å": 1.2, "beyond": 0.6}, "localised_orbitals": [{"eV": 0.48, "spin": "both", "filling": 1.0, "share_on_the_near_atoms": 0.95, "largest_shares": {"H206": 0.39, "O174": 0.24, "O191": 0.18}}], "included_correction_for_periodic_images_eV": 0.14, "near_atoms_angstrom": {"H206": [0.47, -1.81, 1.27], "O172": [2.0, 2.29, 0.7], "O190": [-1.56, 2.24, 1.54], "O62": [2.82, 0.16, 1.71], "O171": [0.03, -2.54, -2.13], "O58": [-2.05, -0.1, 2.63], "O160": [-2.54, -1.42, -1.75], "O203": [1.96, -2.77, -0.37], "O189": [0.68, 1.2, -3.16], "Si123": [-0.26, -2.97, 1.82], "Si125": [0.65, -3.52, -0.92], "O191": [-0.46, -3.69, 0.18], "Si116": [3.36, 1.48, 0.97], "Si110": [-2.59, 1.39, 2.46], "Si120": [-1.54, -2.4, -2.56], "O187": [-0.9, 3.15, -2.15], "O174": [-0.04, -2.35, 3.45]}}, "change of HSE06's formation energy in a cell of twice the area, eV": 0.07, "higher_forms_without_the_electronic_search": {"r²SCAN": [{"eV_higher": 0.51, "net_spin_moment_mu_B": 0, "new_bonds_angstrom": {"Si122–H206": 1.49}}, {"eV_higher": 1.08, "net_spin_moment_mu_B": 0, "new_bonds_angstrom": {"Si110–H206": 1.5}}, {"eV_higher": 1.26, "net_spin_moment_mu_B": 0, "new_bonds_angstrom": {"Y3–O196": 2.61, "Y9–O44": 2.66, "Y25–O72": 2.35, "O62–Si131": 1.71, "Si127–H206": 1.46}, "broken_bonds_angstrom": {"Y9–O72": 3.02, "Y37–O44": 3.57, "O62–Si127": 3.23}}, {"eV_higher": 1.35, "net_spin_moment_mu_B": 0, "new_bonds_angstrom": {"Y3–O196": 2.68, "Y9–O44": 2.73, "Y25–O72": 2.31, "Si116–H206": 1.54}, "broken_bonds_angstrom": {"Y9–O72": 3.2, "Y37–O44": 3.57}}, {"eV_higher": 1.94, "net_spin_moment_mu_B": 0, "new_bonds_angstrom": {"Y3–O196": 2.7, "Y9–O44": 2.78, "Y25–O72": 2.35, "O62–H206": 0.96, "Si116–Si127": 2.35}, "broken_bonds_angstrom": {"Y9–O72": 3.08, "Y37–O44": 3.49, "O62–Si127": 3.04}}]}}], "agreement_of_the_functionals": {"formation_energies_of_one_sign": "3 of 3"}, "run_times": ["r²SCAN relaxation in our DFT code (205 atoms): 38 s on 16 vCPUs (AMD EPYC).", "search of the defect's forms with the learned potential PET-MAD, 2 runs (206 atoms): 350 to 462 s each on 16 vCPUs (AMD EPYC).", "r²SCAN single point with a search for lower states in our DFT code (205 atoms): 169 s on 16 vCPUs (AMD EPYC).", "r²SCAN rough single points on the proposed forms in our DFT code, 5 runs (206 atoms): 35 to 145 s each on 16 vCPUs (AMD EPYC 9755, Intel Xeon 6975P-C).", "r²SCAN relaxation in our DFT code, 27 runs (205 to 206 atoms): 11 to 35 s each on one H100.", "relaxations with a learned potential, and not DFT, 6 runs (206 atoms): 8 to 19 s each on one shared H100.", "r²SCAN single point with a search for lower states in our DFT code, 3 runs (206 atoms): 12 to 13 s each on one H100.", "HSE06 relaxation in our DFT code (205 atoms): 310 s on 16 vCPUs (AMD EPYC).", "HSE06 single point with a search for lower states in our DFT code (205 atoms): 32 s on one H200.", "HSE06 relaxation in our DFT code, 7 runs (206 to 411 atoms): 16 to 49 s each on one H100.", "HSE06 single point with a search for lower states in our DFT code, 4 runs (206 atoms): 33 to 140 s each on one H100.", "HISS single point with a search for lower states in our DFT code, 3 runs (206 atoms): 45 to 50 s each on one H100.", "HISS single point with a search for lower states in our DFT code (205 atoms): 56 s on one H200.", "TASK single point with a search for lower states in our DFT code, 3 runs (206 atoms): 12 to 15 s each on one H100.", "TASK single point with a search for lower states in our DFT code (205 atoms): 130 s on 16 vCPUs (AMD EPYC)."]}